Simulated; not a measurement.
{"material": "amorphous In₁₁Ag₇Se₅₂Te₃₀", "nominal_atomic_percent": {"Ag": 7.0, "In": 11.0, "Se": 52.0, "Te": 30.0}, "how_its_cells_were_made": "The learned potential PET-MAD-S 1.6 cooled 6 melts of about 100 atoms (starting temperature 900 to 1000 K) at 6.7 to 7.5 K/ps, under 1 GPa and with its pressure corrected to DFT's, to 45% of their starting temperature, and then to 300 K in a few ps. VASP, in r²SCAN+rVV10 without spin, then relaxed each glass's atoms and volume at 0 K. The melts were cooled under a load, which was chosen to bring six trial glasses near their measured densities. So fast a quench leaves more disorder than a real glass has, and the composition may really crystallise or unmix.", "cell": "Number 1 of 6. One cell's values scatter about the glass's.", "atoms_in_the_cell": {"Ag": 7, "In": 11, "Se": 52, "Te": 30}, "structure": {"method": "A learned potential's quench, last relaxed in r²SCAN+rVV10 by our DFT code.", "cubic_cell_side_angstrom": 14.31, "positions_angstrom": {"Ag": [[7.88, 13.32, 1.99], [11.5, 8.3, 3.89], [4.95, 2.31, 3.47], [12.72, 3.71, 1.56], [1.24, 9.2, 0.58], [12.75, 8.83, 13.94], [11.05, 8.59, 8.66]], "In": [[2.45, 6.76, 3.48], [8.29, 4.67, 1.54], [13.1, 5.46, 8.48], [8.78, 5.69, 9.86], [1.36, 2.76, 9.0], [0.46, 1.48, 12.85], [6.89, 11.54, 9.82], [3.32, 5.09, 6.51], [1.23, 10.25, 4.37], [0.83, 2.41, 5.36], [3.97, 5.51, 14.01]], "Se": [[8.7, 9.82, 8.54], [10.85, 5.37, 0.8], [5.94, 3.26, 1.14], [5.39, 4.55, 4.91], [8.58, 7.93, 13.27], [13.44, 2.99, 7.65], [5.18, 9.18, 13.02], [8.8, 13.54, 12.39], [2.31, 2.1, 3.12], [12.6, 1.24, 0.4], [0.42, 8.25, 2.94], [5.92, 2.43, 8.37], [4.14, 7.68, 5.39], [10.19, 2.3, 12.56], [12.37, 8.69, 6.35], [2.47, 3.28, 14.07], [8.52, 5.52, 4.1], [10.28, 13.68, 4.36], [3.03, 2.5, 7.06], [13.68, 11.22, 0.4], [6.96, 6.22, 7.96], [4.55, 6.25, 2.08], [1.02, 4.95, 10.42], [7.09, 6.77, 0.35], [10.7, 10.21, 12.29], [1.99, 13.99, 13.99], [6.7, 0.36, 4.06], [3.91, 10.2, 0.4], [9.43, 2.08, 1.88], [8.26, 8.76, 5.21], [12.77, 2.17, 3.9], [9.59, 3.33, 8.46], [12.84, 14.0, 11.57], [0.28, 14.06, 6.05], [7.26, 11.75, 12.41], [11.23, 13.19, 8.21], [2.76, 6.41, 8.7], [5.7, 0.86, 12.14], [1.0, 5.2, 5.17], [10.89, 5.95, 6.91], [7.8, 9.32, 3.01], [9.53, 11.38, 1.32], [1.78, 12.03, 2.57], [1.73, 0.7, 10.45], [5.41, 9.35, 9.21], [4.18, 2.55, 11.64], [7.58, 7.8, 11.13], [4.65, 13.08, 9.49], [8.11, 13.53, 8.21], [2.62, 13.2, 6.26], [14.15, 9.29, 11.04], [5.48, 11.86, 1.3]], "Te": [[7.26, 1.25, 0.15], [7.26, 4.08, 6.68], [5.24, 4.97, 11.48], [11.68, 0.51, 6.23], [3.76, 10.02, 10.94], [11.39, 6.52, 10.46], [1.13, 9.87, 8.75], [13.62, 0.2, 2.46], [13.41, 3.95, 12.04], [13.87, 13.77, 9.18], [5.69, 13.41, 7.22], [13.29, 11.08, 5.92], [7.96, 1.8, 9.79], [11.66, 1.86, 10.54], [3.54, 13.32, 3.89], [5.8, 10.99, 3.64], [14.09, 6.31, 13.86], [3.27, 9.96, 6.26], [8.82, 1.69, 4.36], [8.9, 11.04, 6.35], [0.68, 7.43, 7.34], [2.09, 7.46, 12.91], [12.14, 10.66, 10.25], [10.88, 12.47, 13.73], [10.73, 7.9, 1.3], [11.08, 5.5, 4.38], [1.2, 4.09, 1.84], [7.93, 3.95, 12.03], [0.91, 12.05, 12.8], [11.72, 11.18, 3.53]]}}, "density": {"method": "The volume that VASP's r²SCAN+rVV10 gave after the learned potential's quench.", "known_error": "It was about 4% under the measured density in 32 chalcogenide glasses and films.", "g_per_cm3": 5.64}, "thermal_conductivity": {"method": "Calculated by the harmonic theory of Allen and Feldman, in r²SCAN+rVV10 without spin, by our plane-wave PAW DFT code. That relaxed the cell's atoms again at its volume, to 0.003 eV/Å, and found its force constants by perturbation theory, at 420 eV and Γ. They were interpolated to 4×4×4 wavevectors. The long-ranged forces of the Born charges are left out in this cell, where the filled and empty levels at that k-point, which may be a defect's, lie within 0.5 eV, and the levels there are smeared by 0.05 eV. A mode's diffusivity sums its couplings to the others by the heat flux, and we gave that sum's delta function a Gaussian's standard deviation of 0.32 meV, which is four spacings of the lower half of the modes. The modes have Bose–Einstein statistics, and the structure is frozen at every temperature. Anharmonicity, the long free paths of sound waves, any electrons' heat and a film's interfaces are left out.", "known_error": "It usually reads low, and it failed its check on changes. For about 35 chalcogenide glasses and films at room temperature, it gave a median of about 0.75 of the measured value, and 0.6 to 1.15 for eight in ten. Most bulk selenides read about 0.7, as did Ge₂Sb₂Te₅, the best-measured film, while one laboratory's films and two Te-rich glasses mostly read high. It followed the changes among bulk Ge–Ga–Se glasses, but among like tellurides it did worse than assuming none. Other temperatures are unchecked, and many such glasses soften or crystallise below 600 K.", "at_300_k_w_per_m_k": 0.17, "along_x_y_and_z_at_300_k_w_per_m_k": [0.167, 0.165, 0.179], "by_temperature_w_per_m_k": {"100 K": 0.159, "150 K": 0.166, "200 K": 0.168, "250 K": 0.17, "300 K": 0.17, "400 K": 0.171, "500 K": 0.172, "600 K": 0.172}}, "run_times": ["r²SCAN+rVV10 relaxation, perturbation theory and Allen–Feldman sums in our DFT code (100 atoms): 3,689 s on 16 vCPUs (AMD EPYC)."]}